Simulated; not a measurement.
{"formula": "Sr2Ir4GeSb3", "space_group": "P-4m2", "property": "orbital make-up of the electronic states", "method": {"name": "r²SCAN, with Löwdin's projections of the states", "program": "our DFT code", "known_error": "In our tests on 61 crystals, our DFT code and VASP agreed within 0.05 eV on a centre and 1 point on a share nine times in ten, but another choice of orbitals often changes a share by 10 to 60% of itself, and typically moves a centre by 0.1 eV, or by 0.3 for an early metal's d and 0.7 for a metal's p."}, "notes": ["Our DFT code projects the states on free atoms' orbitals, made orthogonal by Löwdin's method, and our own script averages over energy, so counts and shares are approximate.", "A shell's centre is the mean energy of the middle 80% of its filled states, over all its element's atoms, and its marks are the means around their 10% and 90% points. Its count includes its share of the bonds, so a formally empty shell has one too.", "Energies are from the Fermi level, and states are counted down to −12 eV, or −17 for Ge 4s, Ge 4p, Sb 5s and Sb 5p. A shell may have gaps between its marks, so its centre is a mean and needn't be a level. Weight in a distant band can pull a mark far out, and the centre too.", "Densities of states are of both spins, and are converged to about 5%, except beside narrow peaks and in dips. Those at the Fermi level are averaged over about 0.1 eV, so beside a steep edge they take in its tail.", "The rest of the states lies in shells that aren't named, such as most elements' outer s, or in no orbital, as between the atoms. Most metals' empty p shells aren't projected on, so their neighbours' counts and shares take in part of that weight.", "The empty d shell of Sr is projected on for the shares, and not for the counts.", "The d shell of Sr is wide enough to take in part of the neighbours' states, so its weight at the Fermi level can be too high.", "These states are calculated without spin–orbit coupling, which would split Ir 5d and Sb 5p."], "values": {"filled_shells": {"Ir 5d": {"electrons_per_atom": 8.3, "centre_eV": -2.89, "lower_mark_eV": -5.1, "upper_mark_eV": -1.2}, "Ge 4s": {"electrons_per_atom": 1.5, "centre_eV": -8.95, "lower_mark_eV": -11.2, "upper_mark_eV": -3.6}, "Ge 4p": {"electrons_per_atom": 2.9, "centre_eV": -3.6, "lower_mark_eV": -7.3, "upper_mark_eV": -0.5}, "Sb 5s": {"electrons_per_atom": 1.6, "centre_eV": -10.5, "lower_mark_eV": -11.6, "upper_mark_eV": -5.0}, "Sb 5p": {"electrons_per_atom": 3.5, "centre_eV": -4.29, "lower_mark_eV": -6.3, "upper_mark_eV": -0.9}}, "states_at_the_fermi_level_per_eV_per_atom": 0.4, "mean_states_per_eV_per_atom_in_ranges_from_the_fermi_level": {"−1.5 to 0 eV": 0.52, "−0.3 to 0 eV": 0.49, "0 to 0.3 eV": 0.42, "0 to 1.5 eV": 0.43}, "shares_at_the_fermi_level_percent": {"Ir 5d": 42, "Sb 5p": 21, "Sr 4d": 18, "Ge 4p": 10, "Sb 5s": 2, "Ge 4s": 1, "the rest": 7}, "states_at_the_fermi_level_per_eV_per_atom_of_its_element": {"Sr 4d": 0.36, "Ir 5d": 0.41, "Ge 4s": 0.028, "Ge 4p": 0.38, "Sb 5s": 0.021, "Sb 5p": 0.28}}, "structure": {"cell": {"a": 4.439, "c": 10.755}, "sites": [["Sr", "2g", 0, 0.5, 0.2577], ["Ir", "1a", 0, 0, 0], ["Ir", "1b", 0.5, 0.5, 0], ["Ir", "2g", 0, 0.5, 0.6208], ["Ge", "1c", 0.5, 0.5, 0.5], ["Sb", "1d", 0, 0, 0.5], ["Sb", "2g", 0, 0.5, 0.8635]], "relaxed_in": "r²SCAN", "starting_structure": "a calculated one from the Alexandria database"}, "ground_state": {"method": "r²SCAN", "program": "our DFT code", "energy_above_hull_meV_per_atom": 44, "magnetic_order": "none"}, "notes_on_the_results": {"notes": ["Within 1.5 eV of the Fermi level the density of states, per eV and atom and averaged over about 0.1 eV, is highest (0.69) at +0.40 eV. Within 1.5 eV of the Fermi level it is lowest (0.22) at +1.35 eV."]}, "run_times": {"this_property": ["Our DFT code, r²SCAN single point with density of states, 2 runs (10 atoms, 256 k-points, 1,350-point k-mesh for the density of states): 44 to 45 s each on 16 vCPUs (AMD EPYC).", "Of these, the runs added for the analysis of the shells (methods run: r²SCAN) used 12 vCPU-minutes.", "Of these, the runs added for the analysis of the Fermi level (methods run: r²SCAN) used 12 vCPU-minutes.", "A calculation may also rest on runs that weren't added for it."]}}